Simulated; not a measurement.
{"material": "amorphous Sc₀.₇Y₀.₃O₁.₅ on GaN", "family": "amorphous insulators on GaN and silicon carbide", "design": {"channel": "GaN", "host": "Sc", "guest": "Y", "share": 0.3, "nitrogen": 0}, "what": "one periodic stack of amorphous Sc₀.₇Y₀.₃O₁.₅ and GaN(0001), with two interfaces", "formula": "Ga120Sc31Y13H18N120O75", "method": "Quenched from the melt with the learned potential PET-MAD, and partly relaxed in r²SCAN with the channel's inner planes held. The barriers use this stack's line-up, HSE06 edges for the channel, and dielectric-dependent PBE0 edges for the vibrating glass. The channel is two mirrored halves, whose backs are capped with hydrogen and face each other across a gap.", "check_against_measurements": {"summary": "Barriers for holes were compared with 18 photoemission values from three groups, mostly of simple oxides on GaN. A change of insulator within one group's values was 0.63 eV off, against 1.03 eV for predicting no change, but among the metal oxides alone it was hardly better than predicting no change. Barriers for electrons failed the same check (1.6 eV off, no better than no change), and oxynitrides, the interface's own dipole and the other properties are unchecked.", "properties": {"barrier for holes": {"bar": "missed, with an error in a change of 0.63 eV, where 0.5 was allowed and predicting no change gives 1.03", "least_change_taken_as_resolved": "0.65 eV"}}, "failed": {"barrier for electrons": "an error in a change of 1.63 eV, against a bar of 0.50 and 1.60 for predicting no change"}}, "known_limit": "Against 12 measured cases on GaN and SiC, ten of this method's conduction edges were within about 0.8 eV, as often high as low. MgO's was about 3 eV too low, and that of an oxide of Al and Ti 1.5 eV too high. So a change in the barrier for electrons between insulators was no better than predicting none.", "caveats": ["By our own rule, a cell is partly crystallised if its cations' strongest Bragg peak is over half a perfect crystal's. Glassy ones have 0.15 to 0.4 of it, and some lie between.", "The hybrid's gaps of these glasses can miss those of real films by about 2 eV either way. Silica's is 9.9 eV against a measured 8.9 (Afanas'ev and Stesmans, 2000), and MgO's barriers on GaN are 2.3 eV for holes and 0.1 for electrons, against a measured 1.2 and 2.8 (Supardan and colleagues, 2019)."], "quench_ps": 13.8, "partly_crystallised": false, "strongest_bragg_peak_of_the_cations": 0.324, "barriers_ev": {"electrons": 1.069, "holes": 1.601}, "r2scan_gap_at_one_k_point_ev": 2.28, "largest_force_left_ev_angstrom": 0.093, "structure_from_learned_potential": {"lattice_angstrom": [[9.567, 5.524, 0.0], [-9.567, 5.524, 0.0], [0.0, 0.0, 45.053]], "sites_fractional": [["Ga", 1.0, 0.4993, 0.6231], ["Ga", 0.1691, 0.8312, 0.6241], ["Ga", 0.0035, 0.9977, 0.6197], ["Ga", 0.1723, 0.3328, 0.6221], ["Ga", 0.3333, 0.662, 0.6234], ["Ga", 0.3349, 0.1659, 0.6237], ["Ga", 0.5058, 0.5053, 0.6202], ["Ga", 0.672, 0.8375, 0.621], ["Ga", 0.5016, 0.9968, 0.6234], ["Ga", 0.6678, 0.3307, 0.6231], ["Ga", 0.8371, 0.6674, 0.6241], ["Ga", 0.8366, 0.1684, 0.6229], ["N", 0.1673, 0.6655, 0.609], ["N", 0.3343, 0.9991, 0.6094], ["N", 0.1713, 0.1662, 0.608], ["N", 0.3368, 0.5008, 0.6074], ["N", 0.5, 0.8301, 0.6089], ["N", 0.5012, 0.3324, 0.6092], ["N", 0.6748, 0.6712, 0.6076], ["N", 0.8388, 0.0044, 0.6074], ["N", 0.6677, 0.1636, 0.6085], ["N", 0.8333, 0.499, 0.6092], ["N", 0.0033, 0.8294, 0.6082], ["N", 0.0038, 0.3349, 0.6089], ["Ga", 0.1667, 0.6666, 0.5656], ["Ga", 0.3331, 0.9997, 0.5657], ["Ga", 0.168, 0.1672, 0.5648], ["Ga", 0.3336, 0.5005, 0.5647], ["Ga", 0.4995, 0.8327, 0.5654], ["Ga", 0.5, 0.3326, 0.5654], ["Ga", 0.6685, 0.6676, 0.5648], ["Ga", 0.8339, 0.0011, 0.5646], ["Ga", 0.6668, 0.166, 0.5654], ["Ga", 0.8333, 0.5001, 0.5656], ["Ga", 0.0003, 0.8318, 0.5651], ["Ga", 0.0004, 0.3336, 0.5654], ["N", 0.0, 0.5, 0.5509], ["N", 0.1667, 0.8333, 0.5509], ["N", 0.0, 0.0, 0.5509], ["N", 0.1667, 0.3333, 0.5509], ["N", 0.3333, 0.6667, 0.5509], ["N", 0.3333, 0.1667, 0.5509], ["N", 0.5, 0.5, 0.5509], ["N", 0.6667, 0.8333, 0.5509], ["N", 0.5, 0.0, 0.5509], ["N", 0.6667, 0.3333, 0.5509], ["N", 0.8333, 0.6667, 0.5509], ["N", 0.8333, 0.1667, 0.5509], ["Ga", 0.0, 0.5, 0.5075], ["Ga", 0.1667, 0.8333, 0.5075], ["Ga", 0.0, 0.0, 0.5075], ["Ga", 0.1667, 0.3333, 0.5075], ["Ga", 0.3333, 0.6667, 0.5075], ["Ga", 0.3333, 0.1667, 0.5075], ["Ga", 0.5, 0.5, 0.5075], ["Ga", 0.6667, 0.8333, 0.5075], ["Ga", 0.5, 0.0, 0.5075], ["Ga", 0.6667, 0.3333, 0.5075], ["Ga", 0.8333, 0.6667, 0.5075], ["Ga", 0.8333, 0.1667, 0.5075], ["N", 0.1667, 0.6667, 0.4933], ["N", 0.3333, 1.0, 0.4933], ["N", 0.1667, 0.1667, 0.4933], ["N", 0.3333, 0.5, 0.4933], ["N", 0.5, 0.8333, 0.4933], ["N", 0.5, 0.3333, 0.4933], ["N", 0.6667, 0.6667, 0.4933], ["N", 0.8333, 1.0, 0.4933], ["N", 0.6667, 0.1667, 0.4933], ["N", 0.8333, 0.5, 0.4933], ["N", 0.0, 0.8333, 0.4933], ["N", 1.0, 0.3333, 0.4933], ["Ga", 0.1667, 0.6667, 0.4498], ["Ga", 0.3333, 1.0, 0.4498], ["Ga", 0.1667, 0.1667, 0.4498], ["Ga", 0.3333, 0.5, 0.4498], ["Ga", 0.5, 0.8333, 0.4498], ["Ga", 0.5, 0.3333, 0.4498], ["Ga", 0.6667, 0.6667, 0.4498], ["Ga", 0.8333, 1.0, 0.4498], ["Ga", 0.6667, 0.1667, 0.4498], ["Ga", 0.8333, 0.5, 0.4498], ["Ga", 0.0, 0.8333, 0.4498], ["Ga", 1.0, 0.3333, 0.4498], ["N", 0.0, 0.5, 0.4356], ["N", 0.1667, 0.8333, 0.4356], ["N", 0.0, 0.0, 0.4356], ["N", 0.1667, 0.3333, 0.4356], ["N", 0.3333, 0.6667, 0.4356], ["N", 0.3333, 0.1667, 0.4356], ["N", 0.5, 0.5, 0.4356], ["N", 0.6667, 0.8333, 0.4356], ["N", 0.5, 0.0, 0.4356], ["N", 0.6667, 0.3333, 0.4356], ["N", 0.8333, 0.6667, 0.4356], ["N", 0.8333, 0.1667, 0.4356], ["Ga", 0.0, 0.5, 0.3922], ["Ga", 0.1667, 0.8333, 0.3922], ["Ga", 0.0, 0.0, 0.3922], ["Ga", 0.1667, 0.3333, 0.3922], ["Ga", 0.3333, 0.6667, 0.3922], ["Ga", 0.3333, 0.1667, 0.3922], ["Ga", 0.5, 0.5, 0.3922], ["Ga", 0.6667, 0.8333, 0.3922], ["Ga", 0.5, 0.0, 0.3922], ["Ga", 0.6667, 0.3333, 0.3922], ["Ga", 0.8333, 0.6667, 0.3922], ["Ga", 0.8333, 0.1667, 0.3922], ["N", 0.1667, 0.6667, 0.378], ["N", 0.3333, 1.0, 0.378], ["N", 0.1667, 0.1667, 0.378], ["N", 0.3333, 0.5, 0.378], ["N", 0.5, 0.8333, 0.378], ["N", 0.5, 0.3333, 0.378], ["N", 0.6667, 0.6667, 0.378], ["N", 0.8333, 1.0, 0.378], ["N", 0.6667, 0.1667, 0.378], ["N", 0.8333, 0.5, 0.378], ["N", 0.0, 0.8333, 0.378], ["N", 1.0, 0.3333, 0.378], ["H", 0.3333, 1.0, 0.3553], ["H", 0.1667, 0.1667, 0.3553], ["H", 0.3333, 0.5, 0.3553], ["H", 0.5, 0.8333, 0.3553], ["H", 0.6667, 0.6667, 0.3553], ["H", 0.6667, 0.1667, 0.3553], ["H", 0.8333, 0.5, 0.3553], ["H", 0.0, 0.8333, 0.3553], ["H", 1.0, 0.3333, 0.3553], ["Ga", 0.001, 0.5012, 0.998], ["Ga", 0.1688, 0.8352, 0.9994], ["Ga", 0.0001, 0.0027, 0.0], ["Ga", 0.1721, 0.3353, 0.9975], ["Ga", 0.3394, 0.6695, 0.0013], ["Ga", 0.335, 0.1703, 0.0001], ["Ga", 0.5055, 0.5037, 0.0016], ["Ga", 0.6685, 0.8361, 0.002], ["Ga", 0.5012, 0.0006, 0.9987], ["Ga", 0.6697, 0.337, 0.9985], ["Ga", 0.8352, 0.6688, 0.0013], ["Ga", 0.8378, 0.1687, 0.9989], ["N", 0.1678, 0.668, 0.0131], ["N", 0.3348, 0.0012, 0.0133], ["N", 0.1675, 0.1682, 0.0141], ["N", 0.3354, 0.4998, 0.0144], ["N", 0.5015, 0.8378, 0.0154], ["N", 0.5038, 0.335, 0.0143], ["N", 0.6705, 0.6703, 0.0156], ["N", 0.8357, 0.0041, 0.0147], ["N", 0.6694, 0.1689, 0.0127], ["N", 0.8368, 0.5019, 0.0141], ["N", 0.0038, 0.8364, 0.0139], ["N", 0.0043, 0.3358, 0.0126], ["Ga", 0.1663, 0.6666, 0.057], ["Ga", 0.3338, 0.0, 0.0571], ["Ga", 0.1668, 0.1673, 0.0572], ["Ga", 0.333, 0.4992, 0.0575], ["Ga", 0.5001, 0.8343, 0.058], ["Ga", 0.5009, 0.3334, 0.0575], ["Ga", 0.6672, 0.6671, 0.0583], ["Ga", 0.834, 0.0011, 0.0577], ["Ga", 0.6671, 0.167, 0.0567], ["Ga", 0.8339, 0.4998, 0.0573], ["Ga", 0.0009, 0.8341, 0.0575], ["Ga", 0.001, 0.3338, 0.0566], ["N", 0.0, 0.5, 0.0719], ["N", 0.1667, 0.8333, 0.0719], ["N", 0.0, 0.0, 0.0719], ["N", 0.1667, 0.3333, 0.0719], ["N", 0.3333, 0.6667, 0.0719], ["N", 0.3333, 0.1667, 0.0719], ["N", 0.5, 0.5, 0.0719], ["N", 0.6667, 0.8333, 0.0719], ["N", 0.5, 0.0, 0.0719], ["N", 0.6667, 0.3333, 0.0719], ["N", 0.8333, 0.6667, 0.0719], ["N", 0.8333, 0.1667, 0.0719], ["Ga", 0.0, 0.5, 0.1153], ["Ga", 0.1667, 0.8333, 0.1153], ["Ga", 0.0, 0.0, 0.1153], ["Ga", 0.1667, 0.3333, 0.1153], ["Ga", 0.3333, 0.6667, 0.1153], ["Ga", 0.3333, 0.1667, 0.1153], ["Ga", 0.5, 0.5, 0.1153], ["Ga", 0.6667, 0.8333, 0.1153], ["Ga", 0.5, 0.0, 0.1153], ["Ga", 0.6667, 0.3333, 0.1153], ["Ga", 0.8333, 0.6667, 0.1153], ["Ga", 0.8333, 0.1667, 0.1153], ["N", 0.1667, 0.6667, 0.1295], ["N", 0.3333, 1.0, 0.1295], ["N", 0.1667, 0.1667, 0.1295], ["N", 0.3333, 0.5, 0.1295], ["N", 0.5, 0.8333, 0.1295], ["N", 0.5, 0.3333, 0.1295], ["N", 0.6667, 0.6667, 0.1295], ["N", 0.8333, 1.0, 0.1295], ["N", 0.6667, 0.1667, 0.1295], ["N", 0.8333, 0.5, 0.1295], ["N", 0.0, 0.8333, 0.1295], ["N", 1.0, 0.3333, 0.1295], ["Ga", 0.1667, 0.6667, 0.1729], ["Ga", 0.3333, 1.0, 0.1729], ["Ga", 0.1667, 0.1667, 0.1729], ["Ga", 0.3333, 0.5, 0.1729], ["Ga", 0.5, 0.8333, 0.1729], ["Ga", 0.5, 0.3333, 0.1729], ["Ga", 0.6667, 0.6667, 0.1729], ["Ga", 0.8333, 1.0, 0.1729], ["Ga", 0.6667, 0.1667, 0.1729], ["Ga", 0.8333, 0.5, 0.1729], ["Ga", 0.0, 0.8333, 0.1729], ["Ga", 1.0, 0.3333, 0.1729], ["N", 0.0, 0.5, 0.1871], ["N", 0.1667, 0.8333, 0.1871], ["N", 0.0, 0.0, 0.1871], ["N", 0.1667, 0.3333, 0.1871], ["N", 0.3333, 0.6667, 0.1871], ["N", 0.3333, 0.1667, 0.1871], ["N", 0.5, 0.5, 0.1871], ["N", 0.6667, 0.8333, 0.1871], ["N", 0.5, 0.0, 0.1871], ["N", 0.6667, 0.3333, 0.1871], ["N", 0.8333, 0.6667, 0.1871], ["N", 0.8333, 0.1667, 0.1871], ["Ga", 0.0, 0.5, 0.2306], ["Ga", 0.1667, 0.8333, 0.2306], ["Ga", 0.0, 0.0, 0.2306], ["Ga", 0.1667, 0.3333, 0.2306], ["Ga", 0.3333, 0.6667, 0.2306], ["Ga", 0.3333, 0.1667, 0.2306], ["Ga", 0.5, 0.5, 0.2306], ["Ga", 0.6667, 0.8333, 0.2306], ["Ga", 0.5, 0.0, 0.2306], ["Ga", 0.6667, 0.3333, 0.2306], ["Ga", 0.8333, 0.6667, 0.2306], ["Ga", 0.8333, 0.1667, 0.2306], ["N", 0.1667, 0.6667, 0.2448], ["N", 0.3333, 1.0, 0.2448], ["N", 0.1667, 0.1667, 0.2448], ["N", 0.3333, 0.5, 0.2448], ["N", 0.5, 0.8333, 0.2448], ["N", 0.5, 0.3333, 0.2448], ["N", 0.6667, 0.6667, 0.2448], ["N", 0.8333, 1.0, 0.2448], ["N", 0.6667, 0.1667, 0.2448], ["N", 0.8333, 0.5, 0.2448], ["N", 0.0, 0.8333, 0.2448], ["N", 1.0, 0.3333, 0.2448], ["H", 0.3333, 1.0, 0.2674], ["H", 0.1667, 0.1667, 0.2674], ["H", 0.3333, 0.5, 0.2674], ["H", 0.5, 0.8333, 0.2674], ["H", 0.6667, 0.6667, 0.2674], ["H", 0.6667, 0.1667, 0.2674], ["H", 0.8333, 0.5, 0.2674], ["H", 0.0, 0.8333, 0.2674], ["H", 1.0, 0.3333, 0.2674], ["O", 0.1805, 0.2026, 0.8171], ["Sc", 0.872, 0.0201, 0.683], ["Sc", 0.8898, 0.548, 0.8706], ["Y", 0.8654, 0.1962, 0.8641], ["Sc", 0.157, 0.995, 0.6876], ["O", 0.4837, 0.984, 0.6641], ["O", 0.0521, 0.8841, 0.7812], ["O", 0.6648, 0.9131, 0.7825], ["Y", 0.4653, 0.8133, 0.8767], ["O", 0.8493, 0.4966, 0.7188], ["O", 0.1982, 0.344, 0.662], ["Sc", 0.3282, 0.5561, 0.7505], ["O", 0.34, 0.6128, 0.9051], ["O", 0.9845, 0.3257, 0.9038], ["Y", 0.2357, 0.8913, 0.7621], ["Sc", 0.1231, 0.3548, 0.8046], ["Sc", 0.9645, 0.903, 0.8745], ["O", 0.6623, 0.1754, 0.7181], ["O", 0.8475, 0.1719, 0.6644], ["Y", 0.1894, 0.6612, 0.9326], ["O", 0.4942, 0.2028, 0.838], ["O", 0.6545, 0.841, 0.9619], ["O", 0.6935, 0.3624, 0.9578], ["O", 0.4311, 0.2153, 0.8989], ["O", 0.0773, 0.6001, 0.8883], ["Sc", 0.6839, 0.6926, 0.6835], ["O", 0.0606, 0.8363, 0.7198], ["O", 0.3528, 0.6721, 0.9609], ["O", 0.2806, 0.6499, 0.8476], ["O", 0.6575, 0.1771, 0.7867], ["O", 0.319, 0.8735, 0.8947], ["Y", 0.5709, 0.5629, 0.8586], ["O", 0.9641, 0.0669, 0.7665], ["Sc", 0.6883, 0.5043, 0.7427], ["O", 0.9975, 0.6619, 0.8354], ["O", 0.1467, 0.6305, 0.7197], ["O", 0.9808, 0.3127, 0.7721], ["O", 0.4795, 0.6254, 0.7802], ["Y", 0.3424, 0.0273, 0.9297], ["O", 0.2555, 0.3452, 0.7694], ["Sc", 0.8426, 0.3354, 0.933], ["O", 0.5275, 0.519, 0.9606], ["Y", 0.3955, 0.3784, 0.6911], ["Sc", 0.6122, 0.2468, 0.8795], ["Sc", 0.8111, 0.1201, 0.7788], ["O", 0.8883, 0.7212, 0.8974], ["O", 0.8418, 0.6697, 0.6662], ["O", 0.7206, 0.5308, 0.8351], ["O", 0.7803, 0.7079, 0.7602], ["Y", 0.2807, 0.1925, 0.8621], ["O", 0.8402, 0.6784, 0.9601], ["O", 0.5585, 0.5387, 0.9065], ["Y", 0.8731, 0.6889, 0.8031], ["Sc", 0.9945, 0.8415, 0.9381], ["O", 0.203, 0.5618, 0.7826], ["O", 0.7016, 0.8573, 0.6614], ["O", 0.783, 0.3355, 0.8495], ["Sc", 0.3787, 0.303, 0.7957], ["O", 0.5298, 0.5335, 0.6604], ["O", 0.1179, 0.9995, 0.9079], ["O", 0.6122, 0.8439, 0.9082], ["O", 0.6027, 0.0002, 0.8441], ["Sc", 0.0891, 0.2467, 0.7394], ["Y", 0.3579, 0.8117, 0.6954], ["Sc", 0.4956, 0.0534, 0.8145], ["Sc", 0.9456, 0.9014, 0.7424], ["O", 0.1857, 0.3244, 0.9568], ["O", 0.3063, 0.6433, 0.6641], ["O", 0.8568, 0.5002, 0.7792], ["O", 0.2211, 0.306, 0.8932], ["O", 0.9896, 0.4932, 0.6651], ["O", 0.3366, 0.1621, 0.6667], ["Y", 0.1913, 0.7924, 0.8524], ["Sc", 0.5083, 0.1506, 0.6875], ["O", 0.6889, 0.1491, 0.9034], ["O", 0.574, 0.3716, 0.7766], ["O", 0.0637, 0.3652, 0.8441], ["O", 0.0096, 0.9891, 0.6604], ["O", 0.8402, 0.1675, 0.9562], ["Y", 0.3693, 0.35, 0.9311], ["Sc", 0.9963, 0.6599, 0.6916], ["O", 0.1626, 0.8265, 0.6662], ["O", 0.3694, 0.0987, 0.7803], ["O", 0.1333, 0.9708, 0.8462], ["O", 0.3342, 0.8553, 0.8058], ["Sc", 0.991, 0.4818, 0.7498], ["O", 0.165, 0.8353, 0.9558], ["Sc", 0.1494, 0.4675, 0.6852], ["O", 0.0667, 0.0878, 0.7132], ["Sc", 0.7071, 0.9055, 0.8254], ["O", 0.8804, 0.1052, 0.8186], ["O", 0.9841, 0.9928, 0.9591], ["O", 0.6641, 0.303, 0.6634], ["Sc", 0.7035, 0.528, 0.9344], ["O", 0.9854, 0.334, 0.716], ["Sc", 0.17, 0.4696, 0.8796], ["Sc", 0.6224, 0.7612, 0.7505], ["O", 0.5006, 0.0027, 0.9569], ["O", 0.5783, 0.5788, 0.7199], ["O", 0.7807, 0.8728, 0.7162], ["Sc", 0.0258, 0.0196, 0.809], ["O", 0.4504, 0.7491, 0.7306], ["O", 0.5121, 0.3039, 0.7188], ["O", 0.4056, 0.3998, 0.8353], ["O", 0.8558, 0.8503, 0.8311], ["Sc", 0.6631, 0.0, 0.9374], ["Sc", 0.5116, 0.6779, 0.9363], ["Sc", 0.5317, 0.1856, 0.7503], ["O", 0.0022, 0.4992, 0.9564], ["Sc", 0.3766, 0.6917, 0.8093], ["O", 0.3636, 0.0005, 0.7216], ["Sc", 0.8181, 0.3126, 0.6912], ["Sc", 0.7097, 0.3672, 0.8104], ["O", 0.5462, 0.7288, 0.8399], ["Y", 0.0324, 0.1642, 0.9258], ["O", 0.7514, 0.4237, 0.9025], ["O", 0.2546, 0.421, 0.7165], ["O", 0.3431, 0.1794, 0.9595], ["O", 0.905, 0.039, 0.8847]]}, "structure_after_r2scan": {"lattice_angstrom": [[9.567, 5.524, 0.0], [-9.567, 5.524, 0.0], [0.0, 0.0, 45.053]], "sites_fractional": [["Ga", 0.997, 0.4983, 0.6233], ["Ga", 0.1662, 0.8302, 0.6244], ["Ga", 0.001, 0.9967, 0.6201], ["Ga", 0.1695, 0.3317, 0.6221], ["Ga", 0.33, 0.6605, 0.6237], ["Ga", 0.3318, 0.1647, 0.6239], ["Ga", 0.503, 0.5039, 0.6204], ["Ga", 0.6692, 0.8361, 0.621], ["Ga", 0.4988, 0.9958, 0.6237], ["Ga", 0.6648, 0.3293, 0.6233], ["Ga", 0.8344, 0.6662, 0.6241], ["Ga", 0.834, 0.1674, 0.6232], ["N", 0.1646, 0.6647, 0.6092], ["N", 0.3318, 0.9982, 0.6096], ["N", 0.1687, 0.165, 0.6081], ["N", 0.3343, 0.4998, 0.6075], ["N", 0.4972, 0.8291, 0.6092], ["N", 0.4986, 0.3312, 0.6093], ["N", 0.6724, 0.6699, 0.6078], ["N", 0.8365, 0.0035, 0.6077], ["N", 0.6654, 0.1626, 0.6088], ["N", 0.8305, 0.4978, 0.6094], ["N", 0.001, 0.8286, 0.6084], ["N", 0.0012, 0.3341, 0.609], ["Ga", 0.1664, 0.6666, 0.5657], ["Ga", 0.3328, 0.9997, 0.5659], ["Ga", 0.1677, 0.167, 0.565], ["Ga", 0.3333, 0.5005, 0.5648], ["Ga", 0.499, 0.8326, 0.5655], ["Ga", 0.4996, 0.3324, 0.5655], ["Ga", 0.6683, 0.6674, 0.5648], ["Ga", 0.8338, 0.0011, 0.5647], ["Ga", 0.6664, 0.1658, 0.5655], ["Ga", 0.8329, 0.5, 0.5657], ["Ga", 0.0002, 0.8318, 0.5652], ["Ga", 0.0, 0.3335, 0.5655], ["N", 0.0, 0.5, 0.5509], ["N", 0.1667, 0.8333, 0.5509], ["N", 0.0, 0.0, 0.5509], ["N", 0.1667, 0.3333, 0.5509], ["N", 0.3333, 0.6667, 0.5509], ["N", 0.3333, 0.1667, 0.5509], ["N", 0.5, 0.5, 0.5509], ["N", 0.6667, 0.8333, 0.5509], ["N", 0.5, 0.0, 0.5509], ["N", 0.6667, 0.3333, 0.5509], ["N", 0.8333, 0.6667, 0.5509], ["N", 0.8333, 0.1667, 0.5509], ["Ga", 0.0, 0.5, 0.5075], ["Ga", 0.1667, 0.8333, 0.5075], ["Ga", 0.0, 0.0, 0.5075], ["Ga", 0.1667, 0.3333, 0.5075], ["Ga", 0.3333, 0.6667, 0.5075], ["Ga", 0.3333, 0.1667, 0.5075], ["Ga", 0.5, 0.5, 0.5075], ["Ga", 0.6667, 0.8333, 0.5075], ["Ga", 0.5, 0.0, 0.5075], ["Ga", 0.6667, 0.3333, 0.5075], ["Ga", 0.8333, 0.6667, 0.5075], ["Ga", 0.8333, 0.1667, 0.5075], ["N", 0.1667, 0.6667, 0.4933], ["N", 0.3333, 1.0, 0.4933], ["N", 0.1667, 0.1667, 0.4933], ["N", 0.3333, 0.5, 0.4933], ["N", 0.5, 0.8333, 0.4933], ["N", 0.5, 0.3333, 0.4933], ["N", 0.6667, 0.6667, 0.4933], ["N", 0.8333, 1.0, 0.4933], ["N", 0.6667, 0.1667, 0.4933], ["N", 0.8333, 0.5, 0.4933], ["N", 0.0, 0.8333, 0.4933], ["N", 1.0, 0.3333, 0.4933], ["Ga", 0.1667, 0.6667, 0.4498], ["Ga", 0.3333, 1.0, 0.4498], ["Ga", 0.1667, 0.1667, 0.4498], ["Ga", 0.3333, 0.5, 0.4498], ["Ga", 0.5, 0.8333, 0.4498], ["Ga", 0.5, 0.3333, 0.4498], ["Ga", 0.6667, 0.6667, 0.4498], ["Ga", 0.8333, 1.0, 0.4498], ["Ga", 0.6667, 0.1667, 0.4498], ["Ga", 0.8333, 0.5, 0.4498], ["Ga", 0.0, 0.8333, 0.4498], ["Ga", 1.0, 0.3333, 0.4498], ["N", 0.0, 0.5, 0.4356], ["N", 0.1667, 0.8333, 0.4356], ["N", 0.0, 0.0, 0.4356], ["N", 0.1667, 0.3333, 0.4356], ["N", 0.3333, 0.6667, 0.4356], ["N", 0.3333, 0.1667, 0.4356], ["N", 0.5, 0.5, 0.4356], ["N", 0.6667, 0.8333, 0.4356], ["N", 0.5, 0.0, 0.4356], ["N", 0.6667, 0.3333, 0.4356], ["N", 0.8333, 0.6667, 0.4356], ["N", 0.8333, 0.1667, 0.4356], ["Ga", 0.0, 0.5, 0.3922], ["Ga", 0.1667, 0.8333, 0.3922], ["Ga", 0.0, 0.0, 0.3922], ["Ga", 0.1667, 0.3333, 0.3922], ["Ga", 0.3333, 0.6667, 0.3922], ["Ga", 0.3333, 0.1667, 0.3922], ["Ga", 0.5, 0.5, 0.3922], ["Ga", 0.6667, 0.8333, 0.3922], ["Ga", 0.5, 0.0, 0.3922], ["Ga", 0.6667, 0.3333, 0.3922], ["Ga", 0.8333, 0.6667, 0.3922], ["Ga", 0.8333, 0.1667, 0.3922], ["N", 0.1667, 0.6667, 0.378], ["N", 0.3333, 1.0, 0.378], ["N", 0.1667, 0.1667, 0.378], ["N", 0.3333, 0.5, 0.378], ["N", 0.5, 0.8333, 0.378], ["N", 0.5, 0.3333, 0.378], ["N", 0.6667, 0.6667, 0.378], ["N", 0.8333, 1.0, 0.378], ["N", 0.6667, 0.1667, 0.378], ["N", 0.8333, 0.5, 0.378], ["N", 0.0, 0.8333, 0.378], ["N", 1.0, 0.3333, 0.378], ["H", 0.3333, 1.0, 0.3553], ["H", 0.1667, 0.1667, 0.3553], ["H", 0.3333, 0.5, 0.3553], ["H", 0.5, 0.8333, 0.3553], ["H", 0.6667, 0.6667, 0.3553], ["H", 0.6667, 0.1667, 0.3553], ["H", 0.8333, 0.5, 0.3553], ["H", 0.0, 0.8333, 0.3553], ["H", 1.0, 0.3333, 0.3553], ["Ga", 0.9981, 0.4996, 0.9983], ["Ga", 0.1659, 0.8344, 0.9995], ["Ga", 0.9978, 0.0021, 0.0003], ["Ga", 0.1688, 0.3338, 0.9977], ["Ga", 0.3365, 0.6687, 0.0013], ["Ga", 0.3327, 0.1696, 0.0003], ["Ga", 0.5026, 0.5028, 0.0016], ["Ga", 0.6659, 0.8349, 0.0016], ["Ga", 0.4984, 0.9998, 0.999], ["Ga", 0.6672, 0.3367, 0.999], ["Ga", 0.8329, 0.6677, 0.0014], ["Ga", 0.8344, 0.1674, 0.999], ["N", 0.1653, 0.6672, 0.0131], ["N", 0.3324, 0.0005, 0.0134], ["N", 0.1654, 0.1674, 0.0142], ["N", 0.333, 0.4992, 0.0143], ["N", 0.4994, 0.8368, 0.0154], ["N", 0.5013, 0.3345, 0.0145], ["N", 0.6682, 0.6695, 0.0154], ["N", 0.8329, 0.003, 0.0146], ["N", 0.6669, 0.1682, 0.0129], ["N", 0.8348, 0.5014, 0.0143], ["N", 0.0014, 0.8357, 0.014], ["N", 0.0014, 0.3344, 0.0127], ["Ga", 0.1659, 0.6665, 0.057], ["Ga", 0.3334, 1.0, 0.0571], ["Ga", 0.1665, 0.1672, 0.0573], ["Ga", 0.3327, 0.4991, 0.0575], ["Ga", 0.4999, 0.8342, 0.058], ["Ga", 0.5005, 0.3334, 0.0576], ["Ga", 0.6669, 0.6671, 0.0582], ["Ga", 0.8335, 0.0009, 0.0577], ["Ga", 0.6668, 0.1668, 0.0568], ["Ga", 0.8337, 0.4998, 0.0574], ["Ga", 0.0005, 0.834, 0.0575], ["Ga", 0.0006, 0.3335, 0.0566], ["N", 0.0, 0.5, 0.0719], ["N", 0.1667, 0.8333, 0.0719], ["N", 0.0, 0.0, 0.0719], ["N", 0.1667, 0.3333, 0.0719], ["N", 0.3333, 0.6667, 0.0719], ["N", 0.3333, 0.1667, 0.0719], ["N", 0.5, 0.5, 0.0719], ["N", 0.6667, 0.8333, 0.0719], ["N", 0.5, 0.0, 0.0719], ["N", 0.6667, 0.3333, 0.0719], ["N", 0.8333, 0.6667, 0.0719], ["N", 0.8333, 0.1667, 0.0719], ["Ga", 0.0, 0.5, 0.1153], ["Ga", 0.1667, 0.8333, 0.1153], ["Ga", 0.0, 0.0, 0.1153], ["Ga", 0.1667, 0.3333, 0.1153], ["Ga", 0.3333, 0.6667, 0.1153], ["Ga", 0.3333, 0.1667, 0.1153], ["Ga", 0.5, 0.5, 0.1153], ["Ga", 0.6667, 0.8333, 0.1153], ["Ga", 0.5, 0.0, 0.1153], ["Ga", 0.6667, 0.3333, 0.1153], ["Ga", 0.8333, 0.6667, 0.1153], ["Ga", 0.8333, 0.1667, 0.1153], ["N", 0.1667, 0.6667, 0.1295], ["N", 0.3333, 1.0, 0.1295], ["N", 0.1667, 0.1667, 0.1295], ["N", 0.3333, 0.5, 0.1295], ["N", 0.5, 0.8333, 0.1295], ["N", 0.5, 0.3333, 0.1295], ["N", 0.6667, 0.6667, 0.1295], ["N", 0.8333, 1.0, 0.1295], ["N", 0.6667, 0.1667, 0.1295], ["N", 0.8333, 0.5, 0.1295], ["N", 0.0, 0.8333, 0.1295], ["N", 1.0, 0.3333, 0.1295], ["Ga", 0.1667, 0.6667, 0.1729], ["Ga", 0.3333, 1.0, 0.1729], ["Ga", 0.1667, 0.1667, 0.1729], ["Ga", 0.3333, 0.5, 0.1729], ["Ga", 0.5, 0.8333, 0.1729], ["Ga", 0.5, 0.3333, 0.1729], ["Ga", 0.6667, 0.6667, 0.1729], ["Ga", 0.8333, 1.0, 0.1729], ["Ga", 0.6667, 0.1667, 0.1729], ["Ga", 0.8333, 0.5, 0.1729], ["Ga", 0.0, 0.8333, 0.1729], ["Ga", 1.0, 0.3333, 0.1729], ["N", 0.0, 0.5, 0.1871], ["N", 0.1667, 0.8333, 0.1871], ["N", 0.0, 0.0, 0.1871], ["N", 0.1667, 0.3333, 0.1871], ["N", 0.3333, 0.6667, 0.1871], ["N", 0.3333, 0.1667, 0.1871], ["N", 0.5, 0.5, 0.1871], ["N", 0.6667, 0.8333, 0.1871], ["N", 0.5, 0.0, 0.1871], ["N", 0.6667, 0.3333, 0.1871], ["N", 0.8333, 0.6667, 0.1871], ["N", 0.8333, 0.1667, 0.1871], ["Ga", 0.0, 0.5, 0.2306], ["Ga", 0.1667, 0.8333, 0.2306], ["Ga", 0.0, 0.0, 0.2306], ["Ga", 0.1667, 0.3333, 0.2306], ["Ga", 0.3333, 0.6667, 0.2306], ["Ga", 0.3333, 0.1667, 0.2306], ["Ga", 0.5, 0.5, 0.2306], ["Ga", 0.6667, 0.8333, 0.2306], ["Ga", 0.5, 0.0, 0.2306], ["Ga", 0.6667, 0.3333, 0.2306], ["Ga", 0.8333, 0.6667, 0.2306], ["Ga", 0.8333, 0.1667, 0.2306], ["N", 0.1667, 0.6667, 0.2448], ["N", 0.3333, 1.0, 0.2448], ["N", 0.1667, 0.1667, 0.2448], ["N", 0.3333, 0.5, 0.2448], ["N", 0.5, 0.8333, 0.2448], ["N", 0.5, 0.3333, 0.2448], ["N", 0.6667, 0.6667, 0.2448], ["N", 0.8333, 1.0, 0.2448], ["N", 0.6667, 0.1667, 0.2448], ["N", 0.8333, 0.5, 0.2448], ["N", 0.0, 0.8333, 0.2448], ["N", 1.0, 0.3333, 0.2448], ["H", 0.3333, 1.0, 0.2674], ["H", 0.1667, 0.1667, 0.2674], ["H", 0.3333, 0.5, 0.2674], ["H", 0.5, 0.8333, 0.2674], ["H", 0.6667, 0.6667, 0.2674], ["H", 0.6667, 0.1667, 0.2674], ["H", 0.8333, 0.5, 0.2674], ["H", 0.0, 0.8333, 0.2674], ["H", 1.0, 0.3333, 0.2674], ["O", 0.1629, 0.1959, 0.8173], ["Sc", 0.8637, 0.015, 0.683], ["Sc", 0.875, 0.5424, 0.8709], ["Y", 0.8498, 0.1891, 0.8643], ["Sc", 0.1499, 0.9925, 0.6884], ["O", 0.4776, 0.9831, 0.6645], ["O", 0.0359, 0.8774, 0.7816], ["O", 0.6512, 0.904, 0.7821], ["Y", 0.4499, 0.8061, 0.8765], ["O", 0.8414, 0.4949, 0.719], ["O", 0.191, 0.3408, 0.6622], ["Sc", 0.3038, 0.5581, 0.7493], ["O", 0.3273, 0.6058, 0.9051], ["O", 0.9716, 0.32, 0.9039], ["Y", 0.2194, 0.8857, 0.7622], ["Sc", 0.1011, 0.3456, 0.8043], ["Sc", 0.949, 0.8979, 0.8748], ["O", 0.6535, 0.1756, 0.719], ["O", 0.8416, 0.1695, 0.6647], ["Y", 0.1808, 0.6582, 0.9325], ["O", 0.4787, 0.1956, 0.8387], ["O", 0.6484, 0.8377, 0.9616], ["O", 0.6875, 0.3623, 0.9584], ["O", 0.4182, 0.2109, 0.8991], ["O", 0.0619, 0.5935, 0.8888], ["Sc", 0.6771, 0.6887, 0.6835], ["O", 0.0506, 0.8312, 0.7204], ["O", 0.3449, 0.6707, 0.9609], ["O", 0.2626, 0.6429, 0.848], ["O", 0.6388, 0.1683, 0.7872], ["O", 0.3039, 0.8651, 0.8954], ["Y", 0.5539, 0.557, 0.8584], ["O", 0.9488, 0.0612, 0.7668], ["Sc", 0.6772, 0.4977, 0.7431], ["O", 0.982, 0.6547, 0.8356], ["O", 0.1409, 0.6252, 0.7209], ["O", 0.9587, 0.3042, 0.772], ["O", 0.4544, 0.6182, 0.7792], ["Y", 0.3357, 0.0244, 0.9299], ["O", 0.2343, 0.3416, 0.7701], ["Sc", 0.8335, 0.3331, 0.9333], ["O", 0.5198, 0.5157, 0.9606], ["Y", 0.3873, 0.3773, 0.6913], ["Sc", 0.5993, 0.2425, 0.8798], ["Sc", 0.7919, 0.1116, 0.7784], ["O", 0.8775, 0.717, 0.8977], ["O", 0.8369, 0.6684, 0.6663], ["O", 0.7043, 0.524, 0.8356], ["O", 0.765, 0.7014, 0.7608], ["Y", 0.266, 0.1857, 0.862], ["O", 0.8358, 0.6758, 0.9603], ["O", 0.5477, 0.535, 0.9064], ["Y", 0.8568, 0.6826, 0.8037], ["Sc", 0.988, 0.84, 0.9381], ["O", 0.1774, 0.5555, 0.7826], ["O", 0.6966, 0.854, 0.6613], ["O", 0.7681, 0.3304, 0.8499], ["Sc", 0.3597, 0.2984, 0.7953], ["O", 0.5231, 0.5307, 0.6605], ["O", 0.1071, 0.9965, 0.9076], ["O", 0.5979, 0.8393, 0.9079], ["O", 0.5846, 0.9928, 0.844], ["Sc", 0.075, 0.2411, 0.7394], ["Y", 0.3473, 0.8101, 0.695], ["Sc", 0.477, 0.0469, 0.8146], ["Sc", 0.9312, 0.8949, 0.7427], ["O", 0.178, 0.321, 0.957], ["O", 0.2982, 0.6403, 0.6643], ["O", 0.8375, 0.493, 0.7795], ["O", 0.2088, 0.3011, 0.8934], ["O", 0.9827, 0.491, 0.6654], ["O", 0.3295, 0.1602, 0.667], ["Y", 0.1745, 0.7861, 0.853], ["Sc", 0.5006, 0.1498, 0.6877], ["O", 0.6749, 0.144, 0.9036], ["O", 0.5568, 0.3654, 0.777], ["O", 0.0485, 0.3568, 0.8445], ["O", 0.0042, 0.9871, 0.6608], ["O", 0.831, 0.1645, 0.9564], ["Y", 0.3598, 0.3457, 0.9308], ["Sc", 0.9876, 0.6565, 0.6918], ["O", 0.1566, 0.824, 0.6667], ["O", 0.352, 0.0931, 0.7806], ["O", 0.1168, 0.9644, 0.8463], ["O", 0.3161, 0.8479, 0.8059], ["Sc", 0.9769, 0.4767, 0.7506], ["O", 0.1585, 0.8341, 0.9561], ["Sc", 0.141, 0.463, 0.6851], ["O", 0.0556, 0.0814, 0.7139], ["Sc", 0.6886, 0.8981, 0.825], ["O", 0.8621, 0.0986, 0.8185], ["O", 0.9802, 0.9913, 0.9596], ["O", 0.6571, 0.302, 0.6638], ["Sc", 0.6953, 0.5269, 0.9346], ["O", 0.9765, 0.3319, 0.7163], ["Sc", 0.1551, 0.4629, 0.8797], ["Sc", 0.6052, 0.7504, 0.7502], ["O", 0.4937, 0.9997, 0.9573], ["O", 0.5704, 0.5741, 0.7197], ["O", 0.7688, 0.8662, 0.7162], ["Sc", 0.0081, 0.0131, 0.8092], ["O", 0.4387, 0.7462, 0.7297], ["O", 0.5003, 0.2998, 0.7191], ["O", 0.3904, 0.3927, 0.8351], ["O", 0.8384, 0.8442, 0.8319], ["Sc", 0.6541, 0.9966, 0.937], ["Sc", 0.5017, 0.6743, 0.9361], ["Sc", 0.5148, 0.1794, 0.7505], ["O", 0.9956, 0.4953, 0.9568], ["Sc", 0.3542, 0.6826, 0.8092], ["O", 0.3519, 0.9989, 0.7217], ["Sc", 0.8098, 0.3099, 0.6914], ["Sc", 0.6915, 0.3596, 0.8108], ["O", 0.5268, 0.7205, 0.8392], ["Y", 0.0232, 0.1611, 0.9259], ["O", 0.7392, 0.4184, 0.9031], ["O", 0.2446, 0.4163, 0.7168], ["O", 0.3374, 0.1769, 0.9597], ["O", 0.8913, 0.0346, 0.8857]]}, "definitions": "The barrier for holes is the channel's valence edge less the insulator's, and that for electrons is the insulator's conduction edge less the channel's. By our own rule, the glass's valence edge passes over one filled level for every 20 anions, which in oxides usually puts it 0.2 to 0.7 eV under the highest, and with nitrogen can put it further. Its conduction edge passes over up to as many empty levels that are spread over fewer than ten atoms.", "run_times": ["r²SCAN and HSE06 on the channel's crystal (4 atoms): 11 s on 16 vCPUs (Intel Xeon).", "melt, quench and vibrations of the glass with PET-MAD, 6 runs (100 atoms): 2,417 to 2,823 s each on 4 vCPUs (AMD EPYC).", "r²SCAN relaxation of the glass in the DFT code, 6 runs (100 atoms): 148 to 355 s each on 16 vCPUs (AMD EPYC, Intel Xeon).", "levels of the glass in the DFT code, once with HSE06 and twice with dielectric-dependent PBE0, 6 runs (100 atoms): 226 to 537 s each on 16 vCPUs (AMD EPYC, Intel Xeon).", "melt and quench of the insulator on the channel with PET-MAD, 10 runs (287 atoms): 957 to 1,281 s each on 16 vCPUs (AMD EPYC, Intel Xeon).", "r²SCAN relaxation of the stack in the DFT code, 10 runs (377 atoms): 318 to 1,004 s each on 16 vCPUs (AMD EPYC, Intel Xeon)."]}